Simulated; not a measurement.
{"formula": "In2S3", "space_group": "Cm", "property": "electric field gradients and quadrupole couplings", "method": {"name": "r²SCAN+rVV10", "program": "dft", "known_error": "In our tests on 74 crystals, 83 quadrupole couplings of various elements lay typically 10% from the measured ones, and within 25% four times in five, though small ones can be far off."}, "notes": ["The gradients are for atoms at rest. Vzz is the tensor's principal value of largest size. A coupling is the size of eQVzz/h, for the isotope's tabulated quadrupole moment Q (Stone, IAEA, INDC(NDS)-0833, 2021). A site's number counts its element's sites in the structure's order.", "Spin–orbit coupling is left out, which can move the gradients at and beside In. In our tests it moved some heavy elements' by next to nothing, and Bi's in Bi₂Se₃ by over half.", "The remaining notes are on the crystal's structure and ground state.", "The gap in r²SCAN+rVV10 is typically 20 to 30% too narrow, by our tests."], "caution": "Some of these results are doubtful; see the notes after them.", "structure": {"cell": {"a": 6.677, "b": 3.782, "c": 9.303, "beta": 104.37}, "sites": [["In", "2a", 0, 0, 0], ["In", "2a", 0.182, 0, 0.5982], ["S", "2a", 0.3723, 0, 0.1347], ["S", "2a", 0.5312, 0, 0.799], ["S", "2a", 0.8062, 0, 0.4641]], "relaxed_in": "r²SCAN+rVV10", "starting_structure": "a calculated one from the Alexandria database"}, "values": {"sites": {"In1": {"Vzz_1e21_V_per_m2": 7.79, "asymmetry": 0.15, "Vzz_axis": "at 43° to its shortest bond (to S)", "isotope": "115In", "quadrupole_coupling_size_MHz": 145, "highest_NQR_line_MHz": 24.2}, "In2": {"Vzz_1e21_V_per_m2": 8.93, "asymmetry": 0.77, "Vzz_axis": "at 82° to its shortest bond (to S)", "isotope": "115In", "quadrupole_coupling_size_MHz": 167, "highest_NQR_line_MHz": 26.4}, "S1": {"Vzz_1e21_V_per_m2": -4.48, "asymmetry": 0.31, "isotope": "33S", "quadrupole_coupling_size_MHz": 7.51, "highest_NQR_line_MHz": 3.82}, "S2": {"Vzz_1e21_V_per_m2": -1.71, "asymmetry": 0.18, "isotope": "33S", "quadrupole_coupling_size_MHz": 2.86, "highest_NQR_line_MHz": 1.44}, "S3": {"Vzz_1e21_V_per_m2": 4.72, "asymmetry": 0.85, "isotope": "33S", "quadrupole_coupling_size_MHz": 7.93, "highest_NQR_line_MHz": 4.41}}}, "ground_state": {"method": "r²SCAN+rVV10", "program": "dft", "energy_above_hull_meV_per_atom": 27, "magnetic_order": "none"}, "notes_on_the_results": {"notes": ["By Löwdin's projections, In1's p orbital along the axis of Vzz holds 0.48 electrons, and the two across it 0.52 each on average; In2's p orbital along the axis of Vzz holds 0.48 electrons, and the two across it 0.52 each on average. These counts move charge from anions to cations, so they compare only between sites with like neighbours, and to about 0.03 electron. In our tests an imbalance of under 0.2 electron followed the gradient poorly.", "Where the asymmetry is near 1, Vzz's sign and axis say little.", "The remaining notes are on the crystal's structure and ground state.", "The crystal lies 27 meV per atom above another structure of this formula, a measured one (COD 4000813) in space group I4_1/amd."]}, "run_times": {"this_property": ["r²SCAN+rVV10 single point with electric field gradients (5 atoms, 400 k-points): 22 s on 4 vCPUs (AMD EPYC).", "r²SCAN+rVV10 single point (5 atoms, 400 k-points): 28 s on 4 vCPUs (AMD EPYC).", "Together these used 3.3 vCPU-minutes."]}}